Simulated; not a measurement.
{"formula": "AlGeP", "space_group": "P3m1", "property": "point defect", "of": {"defect": "Ge vacancy", "site": ["Ge", "1c", "2/3", "1/3", 0.6521]}, "method": {"name": "HSE06 supercell at one k-point, with the atoms held where r²SCAN left them after a search in PBEsol, and corrected for its size", "program": "VASP 6.6.1, with our DFT code for the band gap and the permittivities, our DFT code for the step to the valence-band top, and pydefect 0.10.1 for the correction", "known_error": "This sort of defect wasn't checked systematically, but donors' levels deeper than 0.1 eV were 0.3 eV from measured ones on average, and anion vacancies' 0.5 eV. Any check of this hybrid's levels against measurement, here or in the notes, used r²SCAN's step from the supercell's highest filled level to the valence-band top. None was repeated with the hybrid's own step, which is used here. That step is calculated in our DFT code, and is taken to be the same in VASP."}, "caution": "Some of these results are doubtful; see the notes after them.", "structure": {"cell": {"a": 3.92, "c": 9.641}, "sites": [["Al", "1a", 0, 0, 0], ["Al", "1b", "1/3", "2/3", 0.3268], ["Ge", "1a", 0, 0, 0.7411], ["Ge", "1c", "2/3", "1/3", 0.6521], ["P", "1b", "1/3", "2/3", 0.0816], ["P", "1c", "2/3", "1/3", 0.4067]], "relaxed_in": "r²SCAN", "starting_structure": "a calculated one from the Alexandria database"}, "values": {"host_band_gap_eV": 1.29, "stable_charges": [0, -1, -2], "further_charges_may_be_stable": true, "transition_levels": [{"charges": "0/-1", "above_valence_band_eV": 0.75, "below_conduction_band_eV": 0.53}, {"charges": "-1/-2", "above_valence_band_eV": 1.2, "below_conduction_band_eV": 0.09}]}, "ground_state": {"method": "r²SCAN", "program": "our DFT code", "energy_above_hull_meV_per_atom": 63, "magnetic_order": "none"}, "notes_on_the_results": {"notes": ["Charges from +2 to −2 were calculated, in a supercell of 54 atoms whose images lie 11.8 Å apart. There, at one mean-value k-point, away from Γ, VASP relaxed 17 defect structures with PBEsol, and then, with r²SCAN, the best at each charge that the defect held. A relaxation stops, often at its first step in the second functional, once it is predicted to gain under 4 meV more in the first or 8 meV in the second, and that gain is counted. One that runs out of steps may have up to 50 meV left. The size correction (after Kumagai and Oba) uses a static permittivity of 11.3 to 11.4 by axis. Of two sites it is on the one that is lowest at a charge of 0, by 0.20 eV in PBEsol. Its other charges were started only there, and on another site its levels may differ.", "VASP then ran HSE06 on four of the defect's structures and on the perfect cell, with the atoms held. Those are the states that were stable in r²SCAN or might become so, and the hybrid hasn't tested any other charge. The valence-band top is the perfect cell's highest level, moved by HSE06's own step from its k-point to the true top, and the gap of 1.3 eV is HSE06's by our DFT code. The step from the perfect cell's highest filled level to the valence-band top is 0.25 eV, by two HSE06 runs in our DFT code on r²SCAN's structures: the perfect supercell at its one k-point, and the crystal's own cell on a k-mesh. Having only one k-point shifts that level, usually downwards through the exact exchange, and counting the step from it cancels that error.", "As the Fermi level rises through the gap, the defect's charge seems to go from 0 to −1, then −2. (0/−1) lies 0.75 eV above the valence-band top and 0.53 eV below the conduction-band bottom. (−1/−2) lies 1.20 eV above the valence-band top and 0.09 eV below the conduction-band bottom. No positive state was found to be stable in the gap (though the crossing (+1/0) lies only 0.13 eV inside the valence band).", "Counting from the valence-band top, the study from r²SCAN's energies, in the same gap, has (0/−1) at 0.75 eV; (−1/−2) at 1.24 eV.", "At a charge of 0, its nearest P (at first 2.37 Å away) moves about 0.15 Å inwards, and its 3 nearest Ge (at first 2.42 Å away) move about 0.05 Å inwards. At a charge of −1, with one unpaired electron and 49% of the atoms' spin on one Ge, its nearest P (at first 2.37 Å away) moves about 0.1 Å inwards, and its 3 nearest Ge (at first 2.42 Å away) move about 0.2 Å inwards. At a charge of −2, its nearest P (at first 2.37 Å away) moves about 0.05 Å inwards, and its 3 nearest Ge (at first 2.42 Å away) move about 0.4 Å inwards.", "That near the conduction-band bottom, and at so high a charge, (−1/−2) may not lie in the gap at all, given the error of the correction for the cell's size.", "The study in r²SCAN has these doubts, which the hybrid hasn't tested. A separate search, for the crystal's doping limits, found this defect lower, with a formation energy at the valence-band top of 1.79 eV at a charge of +2 and 2.00 eV at +1, though perhaps on another site. So a stable charge or a level may be missing or wrong here.", "The remaining notes are on the crystal's structure and ground state.", "At its size, the gap in r²SCAN is typically 20 to 40% too narrow, by our tests, and can be under half the real one."]}, "run_times": {"this_property": ["Our DFT code, r²SCAN single point (6 atoms, 72 k-points): 6 s on 4 vCPUs (AMD EPYC).", "Our DFT code, HSE06 single point (6 atoms, 144 k-points): 27 s on 16 vCPUs (AMD EPYC).", "Our DFT code, r²SCAN single point with band energies (6 atoms, 144 k-points, bands at 4 k-points): 5 s on 4 vCPUs (AMD EPYC).", "Our DFT code, r²SCAN DFPT Γ-point phonons, permittivity and Born charges with their ground state (6 atoms, 243 k-points, 1,125-point k-mesh for the density and further k-points of its own for the field's response): 39 s on 16 vCPUs (AMD EPYC).", "pydefect, finite-size charge corrections, 21 runs: 2 to 4 s each on 4 vCPUs, summing to 57 s.", "Our DFT code, HSE06 single point of the perfect supercell for the step to the valence-band top (54 atoms, 1 k-point): 12 s on 16 vCPUs (Intel Xeon).", "Our DFT code, HSE06 single point with band edges for the step to the valence-band top (6 atoms, 192 k-points): 9 s on 16 vCPUs (Intel Xeon).", "Its runs, timed or not, include those on the perfect crystal, and the semilocal search for the defect's structures."]}}